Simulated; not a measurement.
{"formula": "Ba2GeSb2", "space_group": "C2/m", "property": "plasma frequency and Fermi velocity", "method": {"name": "r²SCAN+rVV10", "program": "The DFT code and BoltzTraP2 26.3.1", "known_error": "In our tests on 28 metals, its plasma frequencies missed the measured ones by 13% in the median and were mostly too high, most of all in the magnets Fe and FeSn, at 1.7 and 2.6 times the measured."}, "notes": ["The remaining notes are on the crystal's structure and ground state.", "The ground state's two gaps alone don't show whether spin–orbit coupling has inverted the bands."], "caution": "Some of these results are doubtful; see the notes after them.", "values": {"plasma_frequency_eV": null, "rms_fermi_velocity_1e5_m_per_s": null, "resistivity_times_mean_free_path_1e-16_ohm_m2": null}, "structure": {"cell": {"a": 12.851, "b": 4.489, "c": 13.074, "beta": 112.3}, "sites": [["Ba", "4i", 0.0822, 0, 0.4113], ["Ba", "4i", 0.3206, 0, 0.8544], ["Ge", "4i", 0.4536, 0, 0.2322], ["Sb", "4i", 0.0718, 0, 0.8994], ["Sb", "4i", 0.3289, 0, 0.3575]], "relaxed_in": "r²SCAN+rVV10", "starting_structure": "a calculated one from the Alexandria database"}, "ground_state": {"method": "r²SCAN+rVV10", "program": "dft", "energy_above_hull_meV_per_atom": 57, "magnetic_order": "none"}, "notes_on_the_results": {"notes": ["BoltzTraP2 interpolated the bands from 3727 irreducible k-points. The sums over the Fermi surface are at 300 K, without spin–orbit coupling. The plasma frequency is Drude's, unscreened. All electrons are taken to have one mean free path λ, which isn't calculated. Correlations that make electrons heavier are left out. The figures below failed a check, so they are only a guide, and aren't given as values.", "The plasma frequency is 0.29 eV along b, 0.23 at 8° from c and 0.10 at 8° from the normal to the bc plane, with a root mean square of 0.22. The root-mean-square velocity is 2.22 × 10⁵ m/s. On their own k-mesh, these sums have 0.013 states per eV and atom at the Fermi level.", "The resistivity times λ is 1600 × 10⁻¹⁶ Ω m² along b, 2200 at 8° from c and 8100 at 8° from the normal to the bc plane, with a harmonic mean of 2500. A product of over 999 isn't given as a value, since it is only rough, and the k-mesh's noise can make it far too low.", "With under 0.02 states per eV and atom at the Fermi level the sums are unsure, since the k-meshes may miss or misjudge such small pockets of carriers. The valence and conduction bands overlap by next to nothing, if at all, so the number of carriers depends strongly on the temperature.", "A plasma frequency under 0.2 eV may be mostly the k-mesh's noise.", "The remaining notes are on the crystal's structure and ground state.", "The crystal lies 57 meV per atom above another structure of this formula, one built by analogy with a form of Ba₂GeAs₂, in space group P2_1/c.", "The ground state's bands, in r²SCAN+rVV10, touch or overlap only slightly, and that functional can close a real gap."]}, "run_times": {"this_property": ["r²SCAN+rVV10 single point with band energies, 10 runs (10 atoms, 100 k-points): from 7 s (bands at 69 k-points) to 2.3 min (bands at 1,864 k-points) on 16 vCPUs, summing to 8.7 min.", "BoltzTraP2, band interpolation and Boltzmann transport, 4 runs (10 atoms, 5 bands): from 2 s (69 irreducible k-points) to 7 s (1,256 irreducible k-points) on 4 vCPUs (Intel Xeon), summing to 14 s.", "BoltzTraP2, band interpolation and Boltzmann transport (10 atoms, 5 bands, 3,727 irreducible k-points): 33 s on 32 vCPUs (AMD EPYC).", "Together these used 2.6 vCPU-hours."]}}